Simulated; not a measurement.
{"formula": "CaIrAsO6", "space_group": "P-31c", "property": "magnetic ground state among collinear orders", "method": {"name": "r²SCAN", "program": "dft", "known_error": "On insulators without a U in our tests, it told rightly whether a magnet has a net moment or is an antiferromagnet in 124 of 135, missed measured ordered moments by 0.4 μB on average, and gave an order to 9 of 22 that really have none. Its competing phases and elements may have used one too. Put on one zero, their energies agreed within 0.13 meV per atom in nine of ten, but about one magnetic run in fifty ended in another state."}, "notes": ["The moments are spins alone, and a site's is that within a sphere whose radius is about 0.4 of its atom's shortest bond. That holds only a third to three quarters of a 4d or 5d ion's spin.", "The values with spin–orbit coupling rest on a further run, with no atom moved and the spins started along c. All the others leave it out.", "With spin–orbit coupling a gap in r²SCAN is usually too narrow, so it needn't be nearer the real one than the gap without.", "The magnetic orders were compared without spin–orbit coupling, which is strong on Ir, and can change which is lowest."], "caution": "Some of these results are doubtful; see the notes after them.", "values": {"magnetic_order": "antiferromagnetic", "kind_of_order_is_decided_in_this_method": false, "net_moment_μB_per_formula_unit": 0.0, "site_moments_μB": {"Ir": [0.82, -0.82], "O": [0.12, -0.12]}, "with_spin_orbit": {"sizes_of_spin_moments_μB": {"Ir": 0.76}}, "without_it_on_the_same_k_points": {"sizes_of_spin_moments_μB": {"Ir": 0.82}}, "list_of_orders": [{"order": "the ground state's order (spins opposed in none of the Ir–Ir pairs at 5.04 Å and all at 5.79 Å)", "energy_meV_per_magnetic_atom": -0.2}, {"order": "spins opposed in none of the Ir–Ir pairs at 5.04 Å and half at 5.79 Å", "energy_meV_per_magnetic_atom": -0.1}, {"order": "parallel spins", "energy_meV_per_magnetic_atom": 0}, {"order": "spins opposed in 2/3 of the Ir–Ir pairs at 5.04 Å and half at 5.79 Å", "energy_meV_per_magnetic_atom": 23}]}, "structure": {"cell": {"a": 5.041, "c": 10.016}, "sites": [["Ca", "2b", 0, 0, 0], ["Ir", "2c", "1/3", "2/3", 0.25], ["As", "2d", "2/3", "1/3", 0.25], ["O", "12i", 0.017, 0.3803, 0.6464]], "relaxed_in": "r²SCAN", "starting_structure": "a calculated one from the Alexandria database"}, "ground_state": {"method": "r²SCAN", "program": "dft", "energy_above_hull_meV_per_atom": 50}, "notes_on_the_results": {"notes": ["By their coarse meshes of k-points, the list's energies can be several meV off.", "The magnetic order is undecided, since the lowest states are too close to rank with confidence. One of them has a net moment of 2.0 μB per formula unit, and the values are for another. Spins are parallel out to 5.04 Å, and opposed in all of the Ir–Ir pairs at 5.79 Å and in all at 7.68 Å. The spins form alternating (001) layers, 5.0 Å apart.", "This is the lowest state found from seven collinear starts. The list's distances and energies, per Ir, are from rougher runs with fewer k-points, on the structure relaxed from parallel spins. With the full k-points, and relaxed only where that promised a gain, this state lies 0.2 meV per Ir below parallel spins. Relaxing this order promised next to no gain, so its structure is the one to which the parallel start relaxed. The list leaves out further states, from +23 up.", "Without a U, the gap in r²SCAN of a compound with moments on an open d shell can be several times too narrow.", "By the formula's charges, its Ir has four 5d electrons, and in an octahedron spin–orbit coupling usually leaves such an ion with no moment (J = 0). So the real crystal may well have no moments on Ir, and no order of them. In our tests K₂OsBr₆ and Ba₂YIrO₆ kept their moments even with the coupling, though both are really non-magnetic (Warzanowski et al., doi:10.1103/PhysRevB.108.125120, 2023; and Hammerath et al., arXiv:1707.06027, 2017)."]}}